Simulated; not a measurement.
{"formula": "CaTa2O6", "space_group": "Pm-3", "property": "Seebeck coefficient against doping and temperature", "of": {"carriers": "electrons"}, "method": {"name": "Boltzmann equation at a constant relaxation time, on HSE06's bands with spin–orbit coupling, as our own script fitted them to its levels and r²SCAN's", "program": "The DFT code and BoltzTraP2 26.3.1", "known_error": "In our only tests with gaps over 1 eV in r²SCAN, on three oxides and TiCoSb, whose gaps reach 2.2 eV, it fell short of all 14 measured coefficients, typically by a third."}, "notes": ["BoltzTraP2 interpolated the bands from 59 k-points that symmetry leaves distinct, and misses further points near the edges by about 2 meV.", "Each mass is that of one parabolic band with as many electrons and the same conductivity or Seebeck coefficient.", "While one sign of carrier conducts, the coefficient depends on how the relaxation time changes with energy, and not on its length. The second set of values has scattering in proportion to the density of states, which in doped crystals missed measurements by more, nearly always falling short, and sometimes had the wrong sign.", "Doping only moves the Fermi level in the static crystal's bands, which is crude at 10²¹ per cm³. Phonon drag and polarons are left out, and whether the crystal can be so doped or so heated isn't calculated.", "The remaining notes are on the crystal's structure and ground state.", "A real form can lie above another if it is made at high pressure or temperature. DFT can also misrank two forms, as r²SCAN puts rutile above anatase, and hcp Co above bcc.", "The gap in r²SCAN is typically 20 to 30% too narrow, by our tests.", "With spin–orbit coupling a gap in r²SCAN is usually too narrow, so it needn't be nearer the real one than the gap without."], "caution": "Some of these results are doubtful; see the notes after them.", "structure": {"cell": {"a": 7.781}, "sites": [["Ca", "1a", 0, 0, 0], ["Ca", "3c", 0, 0.5, 0.5], ["Ta", "8i", 0.2508, 0.2508, 0.2508], ["O", "12j", 0, 0.2226, 0.2747], ["O", "12k", 0.5, 0.2895, 0.2173]], "relaxed_in": "r²SCAN", "starting_structure": "a calculated one from the Materials Project"}, "values": {"net_doping_per_cm3": [1e+18, 1e+19, 1e+20, 1e+21], "seebeck_coefficient_microvolt_per_K": {"300 K": [-498, -303, -138, -48], "600 K": [-612, -415, -229, -92], "900 K": [-679, -482, -289, -128]}, "seebeck_coefficient_with_scattering_by_density_of_states_microvolt_per_K": {"300 K": [-430, -238, -84, -13], "600 K": [-533, -337, -156, -46], "900 K": [-598, -400, -212, -78]}, "conductivity_over_relaxation_time_1e18_per_ohm_m_s": {"300 K": [0.051, 0.5, 4.9, 45], "600 K": [0.048, 0.48, 4.8, 44], "900 K": [0.047, 0.47, 4.6, 43]}, "fermi_level_above_the_conduction_band_bottom_eV": {"300 K": [-0.08, -0.02, 0.07, 0.27], "600 K": [-0.23, -0.1, 0.03, 0.26], "900 K": [-0.4, -0.22, -0.03, 0.24]}, "conductivity_mass_in_electron_masses": {"300 K": [0.56, 0.56, 0.58, 0.62], "600 K": [0.58, 0.58, 0.59, 0.64], "900 K": [0.6, 0.6, 0.61, 0.65]}, "seebeck_mass_in_electron_masses": {"300 K": [1.0, 1.0, 1.2, 1.6], "600 K": [1.2, 1.3, 1.3, 1.6], "900 K": [1.4, 1.4, 1.4, 1.6]}, "highest_power_factor_over_relaxation_time_1e10_W_per_m_K2_s": {"300 K": 11, "600 K": 37, "900 K": 71}, "doping_at_that_power_factor_per_cm3": {"300 K": 4e+20, "600 K": 9e+20, "900 K": 1e+21}, "seebeck_coefficient_at_that_power_factor_microvolt_per_K": {"300 K": -80, "600 K": -99, "900 K": -128}, "with_a_coefficient_of_at_least_100_microvolt_per_K": {"highest_power_factor_over_relaxation_time_1e10_W_per_m_K2_s": {"300 K": 11, "600 K": 37}, "doping_at_that_power_factor_per_cm3": {"300 K": 2e+20, "600 K": 8e+20}, "seebeck_coefficient_at_that_power_factor_microvolt_per_K": {"300 K": -101, "600 K": -100}}, "gap_of_these_bands_eV": 3.87}, "ground_state": {"method": "r²SCAN", "program": "dft", "energy_above_hull_meV_per_atom": 87, "magnetic_order": "none"}, "notes_on_the_results": {"notes": ["The bands are r²SCAN's, corrected by a fit to HSE06's own levels at 34 k-points. Near the edges the fit misses a point that is left out of it by about 2 meV, on average.", "The bands have a gap of 3.87 eV, against a gap of 2.86 eV in r²SCAN with spin–orbit coupling.", "Within 0.3 eV of their bottom, the conduction bands have minima at Γ (one valley, shared by 2 bands), at X (3 valleys, 0.21 eV higher) and at Γ (one valley, 0.23 eV higher). Valleys with a barrier of under 15 meV between them count as one.", "The highest power factor is sought among the dopings of 10¹⁷ to 10²¹ per cm³ that give the coefficient the carriers' own sign, and leave the Fermi level within 0.5 eV of the gap. At 900 K it is still rising at one of those limits. At 300 and 600 K its coefficient is under 100 μV/K in size, so the carriers' own conduction of heat would leave a poor thermoelectric.", "The remaining notes are on the crystal's structure and ground state.", "The crystal lies 87 meV per atom above another structure of this formula, a measured one (COD 9012587) in space group Pnma.", "The ground state's band edges weren't searched for again with spin–orbit coupling, so its gap with that may be too wide."]}, "run_times": {"this_property": ["r²SCAN+SOC single point with band energies, 4 runs (36 atoms, 3×3×3 k-mesh): from 20 s (bands at 4 k-points) to 80 s (bands at 48 k-points) on 16 vCPUs (AMD EPYC), summing to 2.8 min.", "Gaussian-process model of a hybrid's correction to the bands, 3 runs: 1 to 2 s each on 4 vCPUs, summing to 4 s.", "HSE06+SOC single point with band energies, 5 runs (36 atoms, 3×3×3 k-mesh, bands at 6 k-points, light settings): 5.4 to 6.7 min each on 8 vCPUs (AMD EPYC), summing to 31 min.", "BoltzTraP2, band interpolation and Boltzmann transport (36 atoms, 27 bands, 59 irreducible k-points): 5 s on 4 vCPUs (AMD EPYC).", "BoltzTraP2, band interpolation and search for valleys (36 atoms, 27 bands, 59 irreducible k-points): 2 s on 4 vCPUs (Intel Xeon).", "Together these used 4.9 vCPU-hours."]}}